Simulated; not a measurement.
{"formula": "Sr3Al2NbO9", "space_group": "P-3m1", "property": "band gap", "method": {"name": "HSE06, without phonons or spin–orbit coupling", "program": "dft", "known_error": "In our tests HSE06 left no gap in two magnets that are measured to have one of about 1 eV or more."}, "notes": ["The calculation keeps the crystal's symmetry, so it could miss a gap that needs orbitals or charges to order, or atoms to pair.", "The remaining notes are on the crystal's structure and ground state.", "r²SCAN can give a metal moments that are too large, or that the real one lacks, and can choose the wrong order."], "caution": "The crystal's structure or ground state is in some doubt; see the notes after the results.", "values": {"band_gap_eV": 0.0, "sizes_of_the_largest_moments_within_atomic_spheres_μB": {"O": 0.26}}, "structure": {"cell": {"a": 5.453, "c": 6.724}, "sites": [["Sr", "1a", 0, 0, 0], ["Sr", "2d", "1/3", "2/3", 0.3239], ["Al", "2d", "1/3", "2/3", 0.8394], ["Nb", "1b", 0, 0, 0.5], ["O", "3e", 0.5, 0, 0], ["O", "6i", 0.1701, 0.8299, 0.671]], "relaxed_in": "r²SCAN", "starting_structure": "a calculated one from the Alexandria database"}, "ground_state": {"method": "r²SCAN", "program": "dft", "energy_above_hull_meV_per_atom": 36, "band_gap_eV": 0.0, "magnetic_order": "antiferromagnetic", "kind_of_order_is_decided_in_this_method": false}, "notes_on_the_results": {"notes": ["The remaining notes are on the crystal's structure and ground state.", "The magnetic order is undecided, since the lowest states are too close to rank with confidence.", "The ground state's Fermi level lies about 0.3 eV below a gap of about 3.4 eV, with 2 holes between them for every 30 atoms. The crystal's carriers and moments are those of holes in its anions' p bands. A functional without exact exchange spreads such holes too far, and so can a hybrid on the same symmetric structure. A real crystal would probably trap them, on single anions or in bonds between two, and not be a magnetic metal."]}, "run_times": {"this_property": ["HSE06 single point with band energies (30 atoms, 50 k-points, bands at 6 k-points, spin-polarised): 2.6 min on 16 vCPUs (AMD EPYC).", "PBEsol+U single point (30 atoms, 9 k-points, spin-polarised): 11 s on 4 vCPUs (AMD EPYC).", "HSE06 single point (30 atoms, 50 k-points, spin-polarised): 3.0 min on 16 vCPUs (AMD EPYC).", "Together these used 91 vCPU-minutes."]}}